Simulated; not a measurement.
{"formula": "Na2Mn(SO4)2", "space_group": "C2/c", "property": "effective masses", "method": {"name": "r²SCAN+U without spin–orbit coupling or phonons, as the bare bands' conductivity masses, averaged over each edge's carriers at 300 K", "program": "The DFT code and BoltzTraP2 26.3.1"}, "notes": ["A carrier's mass is the harmonic mean over directions.", "The distance to the next band is the least at one k-point, among the states within 0.1 eV of the edge.", "The moments are held in their order, which a real crystal may have lost at 300 K. Another order, even of nearly the same energy, can halve or double a heavy mass.", "Values are capped at 50 mₑ. A heavier mass is only rough, and the interpolation's noise can make it far too light.", "These masses can depend strongly on the U, and with the same U two codes differed by a quarter in one of our tests. Real carriers in such a crystal may hop as small polarons, which are left out.", "The remaining notes are on the crystal's structure and ground state.", "In our tests on oxides of divalent Mn or Ni, the gap in r²SCAN with a U was mostly too narrow, by up to 1.8 eV.", "r²SCAN+U can choose the wrong magnetic order, or give one to a crystal that really has none."], "caution": "Some of these results are doubtful; see the notes after them.", "structure": {"cell": {"a": 10.065, "b": 8.132, "c": 8.676, "beta": 116.68}, "sites": [["Na", "8f", 0.137, 0.0531, 0.4404], ["Mn", "4e", 0, 0.5789, 0.25], ["S", "8f", 0.1901, 0.2866, 0.1872], ["O", "8f", 0.1111, 0.1278, 0.1409], ["O", "8f", 0.1463, 0.3951, 0.0357], ["O", "8f", 0.1464, 0.2387, 0.731], ["O", "8f", 0.1543, 0.3689, 0.3173]], "relaxed_in": "r²SCAN+U (U = 1.7 eV on Mn)", "starting_structure": "a calculated one from the Materials Project"}, "values": {"electron_mass_mₑ": 0.58, "electron_masses_by_direction_mₑ": {"at 6° from the normal to the bc plane": 0.54, "at 6° from c": 0.6, "along b": 0.61}, "electron_density_of_states_mass_mₑ": 0.56, "effective_density_of_conduction_states_at_300_K_per_cm3": 1.1e+19, "distance_to_the_next_conduction_band_of_its_spin_eV": 0.36, "hole_mass_mₑ": 9.4, "hole_masses_by_direction_mₑ": {"along a": 3.5, "along b": 44, "normal to the ab plane": "over 50"}, "hole_density_of_states_mass_mₑ": 12, "effective_density_of_valence_states_at_300_K_per_cm3": 1.1e+21, "distance_to_the_next_valence_band_of_its_spin_eV": 0.0}, "ground_state": {"method": "r²SCAN+U", "program": "dft", "energy_above_hull_meV_per_atom": 1, "magnetic_order": "antiferromagnetic"}, "notes_on_the_results": {"notes": ["Holes: 3.50 mₑ along a, 44.4 along b and 93 normal to the ab plane, with a harmonic mean of 9.39. Their density-of-states mass, with all bands and valleys, is 12.1 mₑ. At the edge's own wavevector, the next band of its spin lies 0.03 eV lower. Among the states within 0.1 eV of the edge, that vertical distance falls to zero.", "The magnetic cell is twice as large as the crystal's primitive cell. That folds the bands, so the next band can be the same one, brought from another wavevector."], "on_the_method": {"known_error": "We have no test on magnets or on bands as narrow as its holes', whose masses depend strongly on the functional and the U, and whose real carriers often hop as small polarons."}}, "run_times": {"this_property": ["r²SCAN+U single point with band energies, 8 runs (52 atoms, 72 k-points, spin-polarised): from 30 s (bands at 1 k-point) to 4.0 min (bands at 215 k-points) on 16 vCPUs (AMD EPYC), summing to 19 min.", "BoltzTraP2, band interpolation and Boltzmann transport (52 atoms, 16 bands, 319 irreducible k-points): 5 s on 4 vCPUs (Intel Xeon).", "Together these used 5.1 vCPU-hours."]}}